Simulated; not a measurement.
{"formula": "MnSi", "space_group": "P2_13", "property": "relaxed structure and ground state", "method": {"name": "r²SCAN+D3", "program": "dft", "in_general": "The crystal is relaxed with density functional theory in a plane-wave PAW code, using r²SCAN+D3, with spin. That is r²SCAN, a meta-GGA functional, with the D3(BJ) correction for dispersion forces. DFT starts from a learned potential's guess (PET-MAD or PET-OMat) where that lies near the starting structure, and from the starting structure too where the guess goes far. A few collinear magnetic orders are tried wherever a moment survives, and the relaxation keeps the starting symmetry unless such an order lowers it. All this is at 0 K, for perfectly ordered crystals, without zero-point energy, spin–orbit coupling or a Hubbard U. D3 adds an attraction between pairs of atoms, whose strength goes by their elements and their numbers of neighbours. It is used with Becke–Johnson damping and without its three-body term. D4 has one, but its pair terms differ too, since they depend on charges and have other fitted numbers. In the binding between layers, chains or molecules, that difference outweighed the triples in about half of 38 crystals that we compared. For some elements the pairs' strength can change abruptly with the number of neighbours, which put steps of up to 75 meV per atom in the energies of their measured crystals as we scaled the cells. Such steps turned up with Cr, Mn, Fe, Co, Ni, Ge, Mo, Tc, Ru, Pd, In, Sn, W, Re, Tl and Pb, though seldom with some of them.", "caveats": ["In our tests, without D3, r²SCAN made most magnetic metals' net moments too large, a few by over half. A weak moment can be several times too large, and even a large one may not be real."]}, "notes": ["In our tests, without D3, r²SCAN made most magnetic metals' net moments too large, a few by over half. A weak moment can be several times too large, and even a large one may not be real.", "The dispersion term of r²SCAN+D3 can change abruptly with an atom's number of neighbours. As we scaled measured crystals' cells, this put steps of up to 75 meV per atom in the energies of some with Mn. We didn't check this crystal or its elements' references for such a step. One could make its cell and energy wrong."], "values": {"volume_Å3_per_atom": 11.65, "density_g_per_cm3": 5.92, "formation_energy_eV_per_atom": -0.397, "band_gap_eV": 0.0, "magnetic_order": "ferromagnetic", "net_spin_moment_μB_per_formula_unit": 2.01, "largest_atomic_spin_moment_μB": 2.16}, "structure": {"cell": {"a": 4.534}, "sites": [["Mn", "4a", 0.1105, 0.1105, 0.1105], ["Si", "4a", 0.4046, 0.4046, 0.4046]], "relaxed_in": "r²SCAN+D3", "starting_structure": "a measured one from the Crystallography Open Database", "before_relaxation": {"space_group": "P2_13", "cell": {"a": 4.556}, "sites": [["Mn", "4a", 0.1119, 0.1119, 0.1119], ["Si", "4a", 0.4038, 0.4038, 0.4038]]}}, "measured": ["Measured at an unlisted temperature: a = 4.556 Å (Jørgensen and Rasmussen, Powder Diffraction, 1991; COD 9013972). The relaxed volume is 1.4% smaller. In the measured cell, the relaxed fractional coordinates put every atom within 0.02 Å of its measured place."], "notes_on_the_results": {"notes": ["Relaxed MnSi: space group P2_13, 8 atoms in the primitive cell, 11.65 Å³ per atom, 5.92 g/cm³", "Neighbours: Mn has 7 Si (1 at 2.31, 3 at 2.39 and 3 at 2.52 Å) and 6 Mn at 2.78 Å. Si has 7 Mn (1 at 2.31, 3 at 2.39 and 3 at 2.52 Å). The shortest Si–Si distance is 2.80 Å.", "Formation energy: −0.397 eV per atom, from antiferromagnetic δ-Mn (space group Im-3m, not its usual form) and Si (space group Fd-3m).", "Magnetism: ferromagnetic, with a net moment of 2.01 μB per formula unit (μ₀M = 1.007 T). The moments within atomic spheres, whose radii are about 0.4 of each atom's shortest bond and so grow with it, are Mn 2.16, Si −0.12 μB.", "This is the lowest state found from 14 collinear starts. On the structure relaxed from parallel spins, rougher runs with fewer k-points give the states these energies in meV per Mn, by the share of Mn–Mn pairs that are opposed: parallel, 0; 1/3 at 2.78 Å and 2/3 at 4.38 Å, +67; 1/3 at 2.78 Å and 1/3 at 4.38 Å, +81; half at 2.78 Å and half at 4.38 Å (0.2 to 2.1 μB on Mn), +115. With each relaxed and with the full k-points, the best other state lies 57 meV per Mn higher. The list leaves out further states, from +164 up.", "Band gap (r²SCAN+D3): none, so it is a metal. Its electrons could fill whole bands, but these overlap the next by at least 1.49 eV. The density of states at the Fermi level, averaged over about 0.1 eV, is 0.24 per eV per atom. Its spin polarisation is 68%, in favour of the minority spin."]}, "run_times": {"this_calculation": ["r²SCAN+D3 single point, 5 runs (8 atoms): from 3 s (432 k-points, light settings) to 40 s (1,024 k-points, spin-polarised) on 4 vCPUs (AMD EPYC), summing to 82 s.", "r²SCAN+D3 single point, 13 runs (spin-polarised): from 14 s (8 atoms, 432 k-points, light settings) to 1.7 min (16 atoms, 6×6×6 k-mesh, light settings) on 16 vCPUs, summing to 11 min.", "r²SCAN+D3 relaxation, 4 runs (spin-polarised): from 18 s (8 atoms, 432 k-points, 5 steps) to 2.7 min (16 atoms, 196 k-points, 8 steps) on 16 vCPUs (AMD EPYC), summing to 6.1 min.", "r²SCAN+D3 single point with band energies (8 atoms, 1,024 k-points, bands at 121 k-points, spin-polarised): 14 s on 16 vCPUs (AMD EPYC).", "s-dftd3, D3 dispersion energies at several volumes (8 atoms): 1 s on 4 vCPUs (Intel Xeon).", "Together these used 4.8 vCPU-hours."]}}